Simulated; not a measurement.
{"formula": "DyWO4Cl", "space_group": "C2/m", "property": "effective masses", "method": {"name": "r²SCAN without spin–orbit coupling or phonons, as the bare bands' conductivity masses, averaged over each edge's carriers at 300 K", "program": "Our DFT code and BoltzTraP2 26.3.1", "known_error": "We have no test with 4f electrons in the core, and in our tests against HSE06 with spin–orbit coupling, r²SCAN's mean masses were 8% off for the electrons of 12 semiconductors and 13% off for the holes of nine, which were mostly too light."}, "notes": ["A carrier's mass is the harmonic mean over directions.", "The distance to the next band is the least at one k-point, among the states within 0.1 eV of the edge.", "Spin–orbit coupling on its heavy atoms can change the masses markedly.", "Real 4f levels, which are left out, can lie within the gap, and then take the place of a band edge.", "Values are capped at 50 mₑ. A heavier mass is only rough, and the interpolation's noise can make it far too light.", "Coordinates of k are in the reciprocal axes of the conventional cell.", "The remaining notes are on the crystal's structure and ground state.", "Dy is calculated as trivalent, with its 4f electrons held in the core, so their moment and levels are left out. Its PAW file is pslibrary's, regenerated with an added f projector that was set by agreement with VASP.", "The gap in r²SCAN is usually too narrow, but the 4f levels that are left out, above all Pr's and Tb's, can really lie inside a wide gap, and make the real one narrower still.", "The ground state's values with spin–orbit coupling are our DFT code's without it, plus the changes that VASP finds in r²SCAN, since our DFT code can't add it with our PAW files that hold 4f electrons in the core."], "caution": "Some of these results are doubtful; see the notes after them.", "values": {"electron_mass_mₑ": 1.4, "electron_masses_by_direction_mₑ": {"at 3° from [10−1]": 1.1, "along b": 1.2, "at 25° from the normal to the ab plane": 2.0}, "electron_density_of_states_mass_mₑ": 1.4, "effective_density_of_conduction_states_at_300_K_per_cm3": 4e+19, "conduction_bottom_at": "zone-boundary point k = (0, 0, 0.5)", "distance_to_the_next_conduction_band_eV": 0.45, "hole_mass_mₑ": 1.7, "hole_masses_by_direction_mₑ": {"along c": 0.57, "along b": "over 50", "normal to the bc plane": "over 50"}, "hole_density_of_states_mass_mₑ": 9.7, "effective_density_of_valence_states_at_300_K_per_cm3": 7.6e+20, "valence_top_at": "zone-boundary point k = (0.5, 0.5, 0)", "distance_to_the_next_valence_band_eV": 0.24}, "structure": {"cell": {"a": 10.259, "b": 7.243, "c": 6.844, "beta": 107.53}, "sites": [["Dy", "4i", 0.2231, 0, 0.1132], ["W", "4i", 0.3631, 0, 0.733], ["O", "4i", 0.2968, 0, 0.4648], ["O", "4i", 0.4564, 0, 0.1948], ["O", "8j", 0.2005, 0.3095, 0.1552], ["Cl", "4i", 0.0095, 0, 0.7644]], "relaxed_in": "r²SCAN", "starting_structure": "a calculated one from the Materials Project"}, "ground_state": {"method": "r²SCAN", "program": "our DFT code", "energy_above_hull_meV_per_atom": 0, "magnetic_order_without_4f_moments": "none"}, "notes_on_the_results": {"notes": ["Holes, whose edge lies at the zone-boundary point k = (0.5, 0.5, 0): 0.57 mₑ along c, 190 along b and 220 normal to the bc plane, with a harmonic mean of 1.71. Their density-of-states mass, with all bands and valleys, is 9.68 mₑ. At the edge's own wavevector, the next band lies 0.49 eV lower. Among the states within 0.1 eV of the edge, that vertical distance falls to about 0.24 eV.", "HSE06 puts the valence top at Γ, so the holes' masses may differ from these."]}, "run_times": {"this_property": ["Our DFT code, r²SCAN single point with band energies, 5 runs (14 atoms, 48 k-points): from 7 s (bands at 72 k-points) to 20 s (bands at 320 k-points) on 16 vCPUs (AMD EPYC), summing to 66 s.", "Our DFT code, r²SCAN single point with band energies (14 atoms, 48 k-points, bands at 1 k-point): 11 s on 4 vCPUs (AMD EPYC).", "BoltzTraP2, band interpolation and Boltzmann transport (14 atoms, 4 bands, 581 irreducible k-points): 5 s on 4 vCPUs (AMD EPYC).", "Together these used 19 vCPU-minutes."]}}